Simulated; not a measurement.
{"formula": "Rb2U3Po6", "space_group": "C2/m", "property": "electric field gradients and quadrupole couplings", "method": {"name": "r²SCAN+rVV10", "program": "dft", "known_error": "In our tests on 74 crystals, none a known magnet or with a U, 83 quadrupole couplings lay typically 10% from the measured ones, but small ones can be far off, and in four salts with nearly degenerate d orbitals Fe's Mössbauer splittings were mostly 1.6 to 3 times too large."}, "notes": ["The gradients are for atoms at rest. Vzz is the tensor's principal value of largest size. A coupling is the size of eQVzz/h, for the isotope's tabulated quadrupole moment Q (Stone, IAEA, INDC(NDS)-0833, 2021). A site's number counts its element's sites in the structure's order.", "Spin–orbit coupling is left out, which can move the gradients at and beside U and Po. In our tests it moved some heavy elements' by next to nothing, and Bi's in Bi₂Se₃ by over half.", "We haven't compared a gradient at Po1 and Po2 with measurement, so the known error doesn't cover it.", "The gradients are those of the magnetic state, whose order, uneven filling of the orbitals or slight distortion can give a site a gradient or an asymmetry that the structure's symmetry forbids. Where it makes a site's atoms differ, the largest is given. An NQR line leaves out the hyperfine field of that order, which would split it.", "The remaining notes are on the crystal's structure and ground state.", "Nearly all the compounds of Po from which the hull is built are copies of like elements' compounds, so a missing competing phase is likelier than usual.", "A partly filled 5f shell has several states in r²SCAN, and a calculation can end in one that is up to 0.1 eV per atom above the lowest, with another gap and another ranking of the magnetic orders. In our tests, r²SCAN's volumes for metals with moments on uranium ran from 4% too small to 7% too large.", "DFT can miss strong correlation in the 5f bands of uranium, so the real states at the Fermi level may be quite different.", "r²SCAN+rVV10 can give a metal moments that are too large, or that the real one lacks, and can choose the wrong order."], "caution": "The crystal's structure or ground state is in some doubt; see the notes after the results.", "values": {"sites": {"Rb": {"Vzz_1e21_V_per_m2": -2.59, "asymmetry": 0.03, "Vzz_axis": "at 45° to its shortest bond (to Po)", "isotope": "87Rb", "quadrupole_coupling_size_MHz": 8.35, "highest_NQR_line_MHz": 4.17}, "U1": {"Vzz_1e21_V_per_m2": null}, "U2": {"Vzz_1e21_V_per_m2": null}, "Po1": {"Vzz_1e21_V_per_m2": -3.83, "asymmetry": 0.54}, "Po2": {"Vzz_1e21_V_per_m2": 3.78, "asymmetry": 0.39}}}, "structure": {"cell": {"a": 7.891, "b": 13.607, "c": 9.259, "beta": 106.59}, "sites": [["Rb", "4g", 0, 0.1661, 0], ["U", "2c", 0, 0, 0.5], ["U", "4h", 0, 0.332, 0.5], ["Po", "4i", 0.2682, 0, 0.291], ["Po", "8j", 0.2386, 0.1646, 0.7107]], "relaxed_in": "r²SCAN+rVV10", "starting_structure": "a guess, made by putting other elements into another crystal's structure, with its cell estimated from like compounds, by learned potentials and a fit to DFT's volumes"}, "ground_state": {"method": "r²SCAN+rVV10", "program": "dft", "energy_above_hull_meV_per_atom": 23, "magnetic_order": "ferromagnetic", "kind_of_order_is_decided_in_this_method": false}, "notes_on_the_results": {"notes": ["In 10²¹ V/m², Vzz comes out as −2.07 (asymmetry 0.06) at U1 and −1.38 (asymmetry 0.18) at U2. That isn't given as a value, since the f shell may be partly filled, and this calculation can't be relied on for which of its orbitals are filled.", "At Po1 and Po2, a coarser mesh of k-points may change the gradient by up to a quarter, or by 0.04 × 10²¹ V/m² where it is small.", "The remaining notes are on the crystal's structure and ground state.", "The ground state's moments on uranium are the spins alone, without the orbital moments that spin–orbit coupling brings. The real moments on uranium, and their order, may be quite different, and in many such metals they vanish.", "The magnetic order is undecided, since the lowest states are too close to rank with confidence."]}, "run_times": {"this_property": ["r²SCAN+rVV10 single point with electric field gradients, with its SCF unconverged, 3 runs (11 atoms, spin-polarised): from 7.4 min to 26 min (both of those: 192 k-points) on 16 vCPUs, summing to 57 min.", "r²SCAN+rVV10 single point with electric field gradients, 2 runs (11 atoms, spin-polarised): 4.4 min (192 k-points) and 16 min (448 k-points) on 32 vCPUs.", "Together these used 26 vCPU-hours."]}}